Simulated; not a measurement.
{"formula": "Cs2K2HgBi2", "space_group": "R-3m", "property": "refractive index and optical absorption", "method": {"name": "r²SCAN with spin–orbit coupling, by independent particles, with the shift that would give HSE06's gap without the coupling, and without excitons, local fields or phonons", "program": "dft", "known_error": "In our tests it missed 15 measured gaps of compounds of Tl, Pb or Bi by 0.4 eV on average, mostly too low, and eight refractive indices were 4% too high."}, "notes": ["Each transition is smeared by 0.1 eV, which limits how well an onset is placed.", "The remaining notes are on the crystal's structure and ground state.", "The ground state's two gaps alone don't show whether spin–orbit coupling has inverted the bands.", "Without spin–orbit coupling, the gap in r²SCAN+rVV10 of a compound of Pb, Bi or Po can be far wider than the real one, as it is in PbTe and Bi₂Te₃.", "With spin–orbit coupling a gap in r²SCAN+rVV10 is usually too narrow, unless the bands are inverted, so it needn't be nearer the real one than the gap without."], "caution": "Some of these results are doubtful; see the notes after them.", "values": {"refractive_index_at_long_wavelengths": 2.6, "electronic_permittivity": 6.76, "refractive_index_at_589_nm": 3.25, "refractive_index_at_589_nm_by_polarisation": {"across c": 2.59, "along c": 4.28}, "birefringence_at_long_wavelengths": 0.808, "birefringence_at_589_nm": 1.69, "abbe_number": null, "onset_of_direct_absorption_at_1_per_μm_eV": 1.22, "onset_above_band_gap_eV": 0.65, "onset_of_direct_absorption_at_10_per_μm_eV": 2.04, "direct_absorption_at_589_nm_per_μm": 12, "efficiency_of_an_ideal_solar_cell_0.5_μm_thick_by_direct_absorption_percent": 12.0}, "structure": {"cell": {"a": 6.173, "c": 32.476}, "sites": [["Cs", "6c", 0, 0, 0.2039], ["K", "6c", 0, 0, 0.3791], ["Hg", "3a", 0, 0, 0], ["Bi", "6c", 0, 0, 0.0841]], "relaxed_in": "r²SCAN+rVV10", "starting_structure": "a calculated one from the Open Quantum Materials Database"}, "ground_state": {"method": "r²SCAN+rVV10", "program": "dft", "energy_above_hull_meV_per_atom": 25, "magnetic_order": "none"}, "notes_on_the_results": {"notes": ["Every transition is moved up by 0.17 eV, which without the coupling would make the least direct gap 1.02 eV, as in HSE06. The coupling narrows r²SCAN's least direct gap by 0.45 eV, to 0.40 eV, which the shift makes 0.57 eV. It narrows r²SCAN's band gap by 0.34 eV, and the same change turns the 0.91 eV in HSE06 into 0.57 eV.", "Direct absorption that is under 1 per μm, but can still matter in a thick piece, begins at the least direct gap of 0.57 eV.", "The polarisations' onsets lie close together: their spread, from where one reaches 1 per μm to where all do, is 0.03 eV.", "Up to 8 eV, the mean ε₂, smoothed by 0.1 eV, has peaks of 10 at 2.6 eV, 9.6 at 3.2 eV, 4.8 at 4.2 eV and 2.8 at 5.7 eV.", "Light of 589 nm lies above the direct gap, so the index there is the real part of a complex one, which we haven't tested and which can change fast with the wavelength. The mean index rises by 0.1970 from 656 to 486 nm, for an Abbe number of 11.4, which doesn't count, since the crystal absorbs at or near those wavelengths.", "Sunlight (AM1.5G) offers 63.7 mA/cm² above the band gap of 0.57 eV, of which a film 500 nm thick on a mirror, with no reflection at its front, absorbs 43.9. With only the radiative loss of a perfect absorber with that gap, a film's efficiency would be 12.0%.", "Without the coupling, by the same functional and shift, absorption would reach 1 per μm at 1.60 eV, which is 0.69 eV above its band gap of 0.91 eV; the spread between polarisations would be 0.14 eV; at 589 nm the absorption would be 20 per μm and the index 3.63; a film's efficiency would be 16.7%."]}, "run_times": {"this_property": ["r²SCAN single point, 2 runs (7 atoms): 10 s (32 k-points) and 19 s (108 k-points) on 4 vCPUs (Intel Xeon).", "r²SCAN single point with band energies, 2 runs (7 atoms, 64 k-points): 14 s (bands at 9 k-points) and 27 s (bands at 49 k-points) on 4 vCPUs (Intel Xeon).", "HSE06 single point with band energies (7 atoms, 49 k-points, bands at 3 k-points): 15 s on 16 vCPUs (AMD EPYC).", "r²SCAN+SOC single point with band energies (7 atoms, 49 k-points, with a search for the band edges over many further k-points): 7 s on 16 vCPUs (AMD EPYC).", "r²SCAN+SOC ground state and band symmetries (7 atoms, 4×4×4 k-mesh): 46 s on 16 vCPUs (Intel Xeon).", "r²SCAN+SOC single point with independent-particle optics (7 atoms, 108 k-points, 2,916-point k-mesh for the optics, 202 bands): 7.8 min on 16 vCPUs (Intel Xeon).", "r²SCAN single point with independent-particle optics (7 atoms, 108 k-points, 2,916-point k-mesh for the optics, 101 bands): 65 s on 16 vCPUs (Intel Xeon).", "r²SCAN single point with independent-particle optics (7 atoms, 108 k-points, 101 bands, k·p interpolation between the k-points): 50 s on 4 vCPUs (Intel Xeon).", "Together these used 2.8 vCPU-hours."]}}